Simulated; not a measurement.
{"material": "P6₃/mmc TaS₂(0001) on P-6m2 TaN(11-20)", "family": "joints between two conductors", "design": {"substrate": "TaN P-6m2", "film": "TaS2", "fit": 1}, "method": "One abrupt interface between two stoichiometric slabs in vacuum, at 0 K, with the film strained to the substrate. Indices are on the axes of each space group's standard setting. Each crystal was relaxed beforehand in r²SCAN+rVV10 in VASP. The learned potential PET-MAD ranked its faces and endings, and with D3 chose the arrangement, and but for magnetic metals and some other magnets set the film's thinning and inner displacements and each slab's far face, which DFT holds as they are. r²SCAN+rVV10 in our DFT code (PAW, 480 eV, dipole correction) relaxed up to 6 Å on each side of the interface, and the same atoms of each slab alone, for up to three pairs of endings. The values are those of the pair with the highest work of separation less the cost of its two cuts, which is the potential's less what the bare slabs gain in DFT.", "check_against_measurements": {"summary": "The works were compared with published values for 30 pairs. The 6 pairs of solid elements, whose values rest on estimated surface energies, were 0.27 J/m² off (root mean square), but the 24 of a metal on a carbide, nitride or boride, mostly measured as liquid drops and then raised by 28% (the median by which the solid metals' calculated surface energies exceed their liquids' measured surface tensions), were 1.3 J/m² too high on average, and their differences hardly beat predicting none (1.15 against 1.26 J/m²). The work functions of 41 faces, nearly all of elements, were 0.31 eV off, and 0.11 eV too low on average. Works between other compounds, and the distance, are unchecked. About a fifth of the library was added after this comparison: most of its magnets, ordered alloys and semimetals, every crystal of over 24 atoms, and those with Pr, Nd or a noble gas.", "properties": {"work of separation": {"bar": "missed, with an error in a change of 1.18 J/m², against a bar of 0.45 and 1.44 for predicting no change", "least_change_taken_as_resolved": "1.45 J/m²"}, "contact potential": {"bar": "missed, with an error in a change of 0.41 eV, against a bar of 0.30 and 0.82 for predicting no change", "least_change_taken_as_resolved": "0.45 eV"}}}, "warnings": ["Nothing tests how far the two crystals would react in time, or whether this interface could be grown. Other faces, endings or oxygen contents can give very different values."], "substrate": {"formula": "TaN", "space_group": "P-6m2", "lattice_lengths_A": [2.931, 2.931, 2.881], "face": "(11-20)", "cells_in_the_ending": 1, "outer_planes_before_relaxing": "TaN, TaN at 1.5 Å, TaN at 2.9 Å", "on_the_relaxed_bare_face": "each element's outermost atom lies at a depth of 0.0 Å for Ta and 0.1 Å for N", "bare_work_function_eV": 4.68}, "film": {"formula": "TaS2", "space_group": "P6_3/mmc", "lattice_lengths_A": [3.322, 3.322, 12.152], "face": "(0001)", "cells_in_the_ending": 1, "outer_planes_before_relaxing": "S, Ta at 1.6 Å", "on_the_relaxed_bare_face": "each element's outermost atom lies at a depth of 0.0 Å for S and 1.5 Å for Ta", "note": "The lattice lengths are the unstrained crystal's, and the bare levels the strained film's.", "bare_work_function_eV": 6.15}, "fit": "3 cells of TaS₂(0001) on 2 of TaN(11-20), with [01-10] along [0001], in 29.2 Å² and 50 atoms; the film is strained by +1.9% and +0.1% in the plane and −1.1% along its normal", "values": {"work_of_separation_J_per_m2": 2.1, "shortest_distance_across_A": 2.41, "contact_potential_eV": 1.47}, "standard_errors": {}, "definitions": {"work_of_separation_J_per_m2": "The energy to part the interface into two relaxed slabs, with the film still strained.", "shortest_distance_across_A": "The shortest distance between an atom of the substrate and one of the film.", "contact_potential_eV": "The film's work function less the substrate's, on the bare faces that join."}, "search": ["the learned potential PET-MAD, with D3's dispersion, relaxed 32 placings, and has a work of separation of 2.40 J/m² for this one", "TaN ends, before relaxing and in one cell of its face, in TaN, TaN at 1.5 Å, TaN at 2.9 Å", "TaS₂ ends, before relaxing and in one cell of its face, in S, Ta at 1.6 Å"], "other_endings": [], "bonding": "shortest distance across 2.41 Å (S–Ta, the film's atom first); contacts within 1.17 times their covalent radii and 0.7 Å of both atoms' shortest: S–Ta 10.3 per nm² at 2.41–2.74 Å", "structure": {"cell_A": [[-5.762, 0.0, 0.0], [-2.881, -5.076, 0.0], [0.0, 0.0, 34.56]], "symbols": "Ta N Ta N Ta N Ta N Ta N Ta N Ta N Ta N Ta N Ta N Ta N Ta N Ta N Ta N Ta N Ta N S Ta S S Ta S S Ta S S Ta S S Ta S S Ta S", "substrate_atoms": 32, "positions_from_the_learned_potential_A": [[-5.76, -2.67, 6.54], [-4.32, -4.14, 6.59], [-5.76, -5.07, 7.87], [-4.32, -1.69, 7.89], [-5.76, -2.54, 9.39], [-4.32, -4.23, 9.4], [-5.76, -5.08, 10.84], [-4.32, -1.68, 10.84], [-5.76, -2.54, 12.31], [-4.33, -4.22, 12.31], [-2.88, -0.0, 13.78], [-4.32, -1.69, 13.73], [-5.76, -2.55, 15.24], [-4.33, -4.26, 15.29], [-2.87, -0.15, 16.8], [-4.33, -1.63, 16.48], [-2.88, -2.67, 6.54], [-7.2, -4.14, 6.59], [-8.64, -5.07, 7.87], [-1.44, -1.69, 7.89], [-2.88, -2.54, 9.39], [-7.2, -4.23, 9.4], [-8.64, -5.08, 10.84], [-1.44, -1.68, 10.84], [-2.88, -2.54, 12.31], [-7.2, -4.22, 12.31], [-5.76, -0.0, 13.75], [-1.44, -1.69, 13.74], [-2.88, -2.53, 15.27], [-7.19, -4.26, 15.29], [-5.75, -0.18, 16.6], [-1.44, -1.63, 16.51], [-4.06, -3.39, 28.02], [-2.13, -0.01, 26.47], [-4.05, -3.39, 24.93], [-0.19, -0.01, 21.98], [-2.15, -0.0, 20.51], [-3.08, -5.06, 18.99], [-1.17, -1.7, 28.02], [-2.13, -3.39, 26.47], [-1.17, -1.7, 24.93], [-5.97, -3.39, 22.0], [-2.1, -3.36, 20.47], [-5.98, -3.48, 18.81], [-4.06, -0.01, 28.02], [-5.01, -1.7, 26.47], [-4.05, -0.01, 24.93], [-3.1, -1.71, 22.02], [-5.01, -1.74, 20.46], [-3.09, -1.65, 18.97]], "relaxed_positions_A": [[-5.76, -2.67, 6.54], [-4.32, -4.14, 6.59], [-5.76, -5.07, 7.87], [-4.32, -1.69, 7.89], [-5.76, -2.54, 9.39], [-4.32, -4.23, 9.4], [-5.76, -5.08, 10.84], [-4.32, -1.68, 10.84], [-5.76, -2.54, 12.31], [-4.32, -4.23, 12.31], [-2.87, -0.0, 13.79], [-4.32, -1.7, 13.75], [-5.75, -2.54, 15.25], [-4.32, -4.23, 15.3], [-2.88, -0.14, 16.81], [-4.33, -1.6, 16.46], [-2.88, -2.67, 6.54], [-7.2, -4.14, 6.59], [-8.64, -5.07, 7.87], [-1.44, -1.69, 7.89], [-2.88, -2.54, 9.39], [-7.2, -4.23, 9.4], [-8.64, -5.08, 10.84], [-1.44, -1.68, 10.84], [-2.88, -2.54, 12.31], [-7.19, -4.23, 12.31], [-5.76, -0.0, 13.76], [-1.43, -1.7, 13.76], [-2.87, -2.52, 15.27], [-7.18, -4.23, 15.3], [-5.72, -0.13, 16.63], [-1.44, -1.61, 16.5], [-4.08, -3.33, 28.07], [-2.16, 0.06, 26.52], [-4.08, -3.32, 24.99], [-0.22, 0.06, 22.02], [-2.19, 0.06, 20.57], [-3.13, -4.98, 19.01], [-1.2, -1.63, 28.07], [-2.16, -3.33, 26.52], [-1.2, -1.63, 24.99], [-6.03, -3.33, 22.04], [-2.16, -3.27, 20.51], [-6.01, -3.42, 18.87], [-4.08, 0.06, 28.07], [-5.04, -1.64, 26.52], [-4.08, 0.06, 24.99], [-3.16, -1.64, 22.06], [-5.08, -1.68, 20.51], [-3.14, -1.56, 19.02]], "largest_force_eV_per_A": 0.065}, "run_times": ["structure search with the learned potential PET-MAD and D3 (50 atoms): 118 s on 16 vCPUs (AMD EPYC).", "r²SCAN+rVV10 relaxation of a slab in our DFT code, 3 runs (18 to 50 atoms): 23 to 64 s each on 16 vCPUs (AMD EPYC).", "r²SCAN+rVV10 single point of a slab in our DFT code, 3 runs (18 to 50 atoms): 9 to 60 s each on 16 vCPUs (AMD EPYC)."]}